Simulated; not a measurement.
{"formula": "Mg2Ir5CuB2", "space_group": "P4/mbm", "property": "orbital make-up of the electronic states", "method": {"name": "r²SCAN, with Löwdin's projections of the states", "program": "our DFT code", "known_error": "In our tests on 61 crystals, our DFT code and VASP agreed within 0.05 eV on a centre and 1 point on a share nine times in ten, but another choice of orbitals often changes a share by 10 to 60% of itself, and typically moves a centre by 0.1 eV, or by 0.3 for an early metal's d and 0.7 for a metal's p."}, "notes": ["Our DFT code projects the states on free atoms' orbitals, made orthogonal by Löwdin's method, and our own script averages over energy, so counts and shares are approximate.", "A shell's centre is the mean energy of the middle 80% of its filled states, over all its element's atoms, and its marks are the means around their 10% and 90% points. Its count includes its share of the bonds, so a formally empty shell has one too.", "Energies are from the Fermi level, and states are counted down to −12 eV, or −17 for B 2p. A shell may have gaps between its marks, so its centre is a mean and needn't be a level. Weight in a distant band can pull a mark far out, and the centre too.", "Densities of states are of both spins, and are converged to about 5%, except beside narrow peaks and in dips. Those at the Fermi level are averaged over about 0.1 eV, so beside a steep edge they take in its tail.", "The rest of the states lies in shells that aren't named, such as most elements' outer s, or in no orbital, as between the atoms. Most metals' empty p shells aren't projected on, so their neighbours' counts and shares take in part of that weight.", "These states are calculated without spin–orbit coupling, which would split Ir 5d."], "values": {"filled_shells": {"Ir 5d": {"electrons_per_atom": 8.1, "centre_eV": -3.03, "lower_mark_eV": -6.1, "upper_mark_eV": -0.7}, "Cu 3d": {"electrons_per_atom": 9.6, "centre_eV": -2.93, "lower_mark_eV": -4.5, "upper_mark_eV": -1.2}, "B 2p": {"electrons_per_atom": 2.6, "centre_eV": -5.23, "lower_mark_eV": -7.7, "upper_mark_eV": -1.7}}, "states_at_the_fermi_level_per_eV_per_atom": 0.38, "mean_states_per_eV_per_atom_in_ranges_from_the_fermi_level": {"−1.5 to 0 eV": 0.89, "−0.3 to 0 eV": 0.6, "0 to 0.3 eV": 0.32, "0 to 1.5 eV": 0.24}, "shares_at_the_fermi_level_percent": {"Ir 5d": 66, "Cu 3d": 9, "B 2p": 8, "the rest": 17}, "states_at_the_fermi_level_per_eV_per_atom_of_its_element": {"Ir 5d": 0.5, "Cu 3d": 0.35, "B 2p": 0.15}}, "structure": {"cell": {"a": 9.352, "c": 2.909}, "sites": [["Mg", "4g", 0.1767, 0.6767, 0], ["Ir", "2c", 0, 0.5, 0.5], ["Ir", "8j", 0.0705, 0.2144, 0.5], ["Cu", "2a", 0, 0, 0], ["B", "4g", 0.3722, 0.8722, 0]], "relaxed_in": "r²SCAN", "starting_structure": "a calculated one from the Open Quantum Materials Database"}, "ground_state": {"method": "r²SCAN", "program": "our DFT code", "energy_above_hull_meV_per_atom": 0, "magnetic_order": "none"}, "notes_on_the_results": {"notes": ["Within 1.5 eV of the Fermi level the density of states, per eV and atom and averaged over about 0.1 eV, is highest (1.25) at −1.45 eV. Within 1.5 eV of the Fermi level it is lowest (0.15) at +1.05 eV.", "The remaining notes are on the crystal's structure and ground state.", "Spin–orbit coupling takes the ground state's density of states at the Fermi level from 0.38 to 0.46 per eV per atom."]}, "run_times": {"this_property": ["Our DFT code, r²SCAN single point with density of states (20 atoms, 192 k-points, 1,127-point k-mesh for the density of states): 27 s on 16 vCPUs (AMD EPYC)."]}}